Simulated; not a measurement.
{"formula": "AgVF6", "space_group": "P4_2/mcm", "property": "infrared spectrum", "method": {"name": "r²SCAN, from the harmonic vibrations at Γ and the Born charges", "program": "dft", "known_error": "In our tests of r²SCAN on 200 measured infrared and Raman lines of 41 crystals, half of the frequencies were within 1.6% and nine in ten within 7%, soft ones worst, but no intensity was compared with a measurement."}, "notes": ["By symmetry, the optical modes are 3A1g + 2B1g + 4B2g + 5Eg, seen in Raman spectra alone; 4A2u + 7Eu, seen in infrared spectra alone; and A1u + 2A2g + 4B1u + B2u, seen in neither.", "Only a few kinds of bond are examined in naming a mode's motion, so it may also stretch others.", "The lines are at their harmonic, transverse frequencies, and a negative one is imaginary. Stability away from Γ wasn't calculated. Intensities are areas, averaged over directions and for a mole of the formula as it's written. A relative one has the largest as 100, and is null where symmetry forbids the line. Brackets give the direction of the field that is absorbed. Only the main shares of the kinetic energy are given.", "The remaining notes are on the crystal's structure and ground state.", "r²SCAN puts Cu's and Ag's filled d levels too high, so such a compound's gap is typically 1 to 2 eV too narrow, and can close."], "caution": "Some of these results are doubtful; see the notes after them.", "values": {"infrared_active_lines": 11, "strongest_line_cm-1": null, "as_calculated_for_the_unstable_structure": {"strongest_line_cm-1": 631, "its_intensity_km_per_mol": 2063, "total_intensity_km_per_mol": 3666, "highest_polar_longitudinal_frequency_cm-1": 729, "lines": [{"frequency_cm-1": -32, "symmetry": "A2g", "relative_intensity": null, "raman_active": false, "kinetic_energy": "F 100%", "motion": "turns VF₆ groups"}, {"frequency_cm-1": 22, "symmetry": "Eu (⊥ c)", "relative_intensity": 2, "raman_active": false, "kinetic_energy": "F 59%, Ag 22%, V 19%", "motion": "shifts VF₆ groups"}, {"frequency_cm-1": 55, "symmetry": "A2u (∥ c)", "relative_intensity": 2, "raman_active": false, "kinetic_energy": "Ag 58%, F 36%", "motion": "stretches Ag–F"}, {"frequency_cm-1": 58, "symmetry": "Eg", "relative_intensity": null, "raman_active": true, "kinetic_energy": "F 99%", "motion": "turns VF₆ groups"}, {"frequency_cm-1": 61, "symmetry": "B1g", "relative_intensity": null, "raman_active": true, "kinetic_energy": "F 100%", "motion": "turns VF₆ groups"}, {"frequency_cm-1": 75, "symmetry": "B2g", "relative_intensity": null, "raman_active": true, "kinetic_energy": "Ag 100%", "motion": "stretches Ag–F"}, {"frequency_cm-1": 79, "symmetry": "Eg", "relative_intensity": null, "raman_active": true, "kinetic_energy": "Ag 90%"}, {"frequency_cm-1": 110, "symmetry": "B1u", "relative_intensity": null, "raman_active": false, "kinetic_energy": "F 70%, V 30%", "motion": "shifts VF₆ groups"}, {"frequency_cm-1": 129, "symmetry": "Eu (⊥ c)", "relative_intensity": 3, "raman_active": false, "kinetic_energy": "F 53%, Ag 35%", "motion": "shifts VF₆ groups"}, {"frequency_cm-1": 131, "symmetry": "B2u", "relative_intensity": null, "raman_active": false, "kinetic_energy": "F 100%", "motion": "bends VF₆ groups"}, {"frequency_cm-1": 147, "symmetry": "Eg", "relative_intensity": null, "raman_active": true, "kinetic_energy": "F 91%", "motion": "turns VF₆ groups"}, {"frequency_cm-1": 165, "symmetry": "A1u", "relative_intensity": null, "raman_active": false, "kinetic_energy": "F 100%", "motion": "bends VF₆ groups"}, {"frequency_cm-1": 178, "symmetry": "A2u (∥ c)", "relative_intensity": 0, "raman_active": false, "kinetic_energy": "F 98%", "motion": "bends VF₆ groups"}, {"frequency_cm-1": 209, "symmetry": "B1u", "relative_intensity": null, "raman_active": false, "kinetic_energy": "F 98%", "motion": "bends VF₆ groups"}, {"frequency_cm-1": 210, "symmetry": "Eu (⊥ c)", "relative_intensity": 0, "raman_active": false, "kinetic_energy": "F 96%", "motion": "bends VF₆ groups"}, {"frequency_cm-1": 283, "symmetry": "Eu (⊥ c)", "relative_intensity": 4, "raman_active": false, "kinetic_energy": "F 66%, V 33%", "motion": "bends VF₆ groups"}, {"frequency_cm-1": 299, "symmetry": "Eu (⊥ c)", "relative_intensity": 5, "raman_active": false, "kinetic_energy": "F 64%, V 35%", "motion": "bends VF₆ groups"}, {"frequency_cm-1": 305, "symmetry": "A2u (∥ c)", "relative_intensity": 3, "raman_active": false, "kinetic_energy": "F 64%, V 35%", "motion": "bends VF₆ groups"}, {"frequency_cm-1": 306, "symmetry": "Eg", "relative_intensity": null, "raman_active": true, "kinetic_energy": "F 100%", "motion": "bends VF₆ groups"}, {"frequency_cm-1": 315, "symmetry": "B2g", "relative_intensity": null, "raman_active": true, "kinetic_energy": "F 100%", "motion": "bends VF₆ groups"}, {"frequency_cm-1": 322, "symmetry": "A2g", "relative_intensity": null, "raman_active": false, "kinetic_energy": "F 100%", "motion": "bends VF₆ groups"}, {"frequency_cm-1": 328, "symmetry": "B1g", "relative_intensity": null, "raman_active": true, "kinetic_energy": "F 100%", "motion": "bends VF₆ groups"}, {"frequency_cm-1": 331, "symmetry": "B1u", "relative_intensity": null, "raman_active": false, "kinetic_energy": "F 76%, V 24%", "motion": "bends VF₆ groups"}, {"frequency_cm-1": 344, "symmetry": "A1g", "relative_intensity": null, "raman_active": true, "kinetic_energy": "F 100%", "motion": "bends VF₆ groups"}, {"frequency_cm-1": 514, "symmetry": "B2g", "relative_intensity": null, "raman_active": true, "kinetic_energy": "F 100%", "motion": "stretches V–F antisymmetrically"}, {"frequency_cm-1": 518, "symmetry": "A1g", "relative_intensity": null, "raman_active": true, "kinetic_energy": "F 100%", "motion": "stretches V–F antisymmetrically"}, {"frequency_cm-1": 532, "symmetry": "Eg", "relative_intensity": null, "raman_active": true, "kinetic_energy": "F 100%", "motion": "stretches V–F antisymmetrically"}, {"frequency_cm-1": 598, "symmetry": "A2u (∥ c)", "relative_intensity": 52, "raman_active": false, "kinetic_energy": "F 61%, V 39%", "motion": "stretches V–F antisymmetrically"}, {"frequency_cm-1": 612, "symmetry": "Eu (⊥ c)", "relative_intensity": 6, "raman_active": false, "kinetic_energy": "F 61%, V 39%", "motion": "stretches V–F antisymmetrically"}, {"frequency_cm-1": 631, "symmetry": "Eu (⊥ c)", "relative_intensity": 100, "raman_active": false, "kinetic_energy": "F 60%, V 40%", "motion": "stretches V–F antisymmetrically"}, {"frequency_cm-1": 643, "symmetry": "B2g", "relative_intensity": null, "raman_active": true, "kinetic_energy": "F 100%", "motion": "stretches V–F symmetrically"}, {"frequency_cm-1": 648, "symmetry": "A1g", "relative_intensity": null, "raman_active": true, "kinetic_energy": "F 100%", "motion": "stretches V–F symmetrically"}, {"frequency_cm-1": 718, "symmetry": "B1u", "relative_intensity": null, "raman_active": false, "kinetic_energy": "F 56%, V 44%", "motion": "stretches V–F antisymmetrically"}]}}, "structure": {"cell": {"a": 4.79, "c": 9.139}, "sites": [["Ag", "2b", 0, 0, 0.25], ["V", "2c", 0.5, 0.5, 0], ["F", "4i", 0.236, 0.236, 0], ["F", "8o", 0.3128, 0.3128, 0.3624]], "relaxed_in": "r²SCAN", "starting_structure": "a guess, made by putting other elements into another crystal's structure, and relaxing or resizing it with learned potentials"}, "ground_state": {"method": "r²SCAN", "program": "dft", "energy_above_hull_meV_per_atom": 7, "magnetic_order": "none"}, "notes_on_the_results": {"notes": ["No line or strength counts as a value, since the structure is unstable.", "The Born charges, as means over directions and each element's atoms, are 1.28 for Ag, 5.54 for V and −1.14 for F. A line's dipole needn't follow from the mean Born charges, since their principal values run from −2.40 to −0.49 for F.", "An imaginary frequency means that in r²SCAN the crystal would distort along that vibration. Moving the atoms along the vibration at 32i cm⁻¹ would lower the space group to P4_2/m.", "The polar mode at 22 cm⁻¹ is so soft that a small error in the forces would move it far.", "The remaining notes are on the crystal's structure and ground state.", "The crystal lies 7 meV per atom above another structure of this formula, one from Alexandria in space group R-3."]}, "run_times": {"this_property": ["r²SCAN DFPT Γ-point phonons, permittivity and Born charges with their ground state (16 atoms, 100 k-points, further k-points of its own for the field's response): 50 s on 16 vCPUs (Intel Xeon)."]}}